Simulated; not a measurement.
{"formula": "K4InPu3O12", "space_group": "P-1", "property": "orbital make-up of the electronic states", "method": {"name": "r²SCAN+U (U = 1 eV on Pu), with Löwdin's projections of the states", "program": "dft", "known_error": "We haven't tested it with a U on an f shell, and without a U another choice of orbitals often changes a share by 10 to 60% of itself, and typically moves a centre by 0.1 eV, or by 0.3 for an early metal's d and 0.7 for a metal's p."}, "notes": ["The DFT code projects the states on free atoms' orbitals, made orthogonal by Löwdin's method, and our own script averages over energy, so counts and shares are approximate.", "A shell's centre is the mean energy of the middle 80% of its filled states, over all its element's atoms, and its marks are the means around their 10% and 90% points. Its count includes its share of the bonds, so a formally empty shell has one too.", "What a shell has below the lowest energy that is counted, as in the 2s bands of N, O and F, is left out, so its count can be short.", "Energies are from the valence-band top, and states are counted down to −12 eV, or −17 for K 3p and In 5s. A shell may have gaps between its marks, so its centre is a mean and needn't be a level. Weight in a distant band can pull a mark far out, and the centre too.", "The U lowers the filled states of the shell that it acts on and raises the empty ones, so these figures depend on its size.", "In reality the 5f states of Pu are much changed by spin–orbit coupling and by correlation, which are left out, so their figures are only a rough guide.", "The shares of the highest filled and the lowest empty state are means over any states that are degenerate with them. Those within 0.3 eV can differ, since a flatter band nearby can outweigh that state.", "The rest of the states lies in shells that aren't named, such as most elements' outer s, or in no orbital, as between the atoms. Most metals' empty p shells aren't projected on, so their neighbours' counts and shares take in part of that weight.", "The d shell of Pu is wide enough to take in part of the neighbours' states, so its weight in the filled states can be too high.", "These states are calculated without spin–orbit coupling, which would split In 5p.", "The remaining notes are on the crystal's structure and ground state.", "The crystal's structure is within 0.1 Å of space group C2/m.", "With spin–orbit coupling a gap in r²SCAN+U is usually too narrow, so it needn't be nearer the real one than the gap without.", "r²SCAN+U can choose the wrong magnetic order, or give one to a crystal that really has none.", "With a U, an order of the f orbitals can distort a crystal far more than it really does."], "caution": "The crystal's structure or ground state is in some doubt; see the notes after the results.", "structure": {"cell": {"a": 7.298, "b": 7.317, "c": 7.318, "alpha": 109.36, "beta": 109.61, "gamma": 109.33}, "sites": [["K", "1a", 0, 0, 0], ["K", "1e", 0.5, 0.5, 0], ["K", "1f", 0.5, 0, 0.5], ["K", "1g", 0, 0.5, 0.5], ["In", "1b", 0, 0, 0.5], ["Pu", "1c", 0, 0.5, 0], ["Pu", "1d", 0.5, 0, 0], ["Pu", "1h", 0.5, 0.5, 0.5], ["O", "2i", 0.0008, 0.7326, 0.236], ["O", "2i", 0.2454, 0.7575, 0.9898], ["O", "2i", 0.251, 0.5106, 0.2401], ["O", "2i", 0.2573, 0.2634, 0.4906], ["O", "2i", 0.2614, 0.0107, 0.7529], ["O", "2i", 0.4997, 0.2634, 0.2646]], "relaxed_in": "r²SCAN+U (U = 1 eV on Pu)", "starting_structure": "a calculated one from the Alexandria database"}, "values": {"filled_shells": {"K 3p": {"electrons_per_atom": 5.9, "centre_eV": -12.07, "lower_mark_eV": -12.2, "upper_mark_eV": -12.0}, "In 5s": {"electrons_per_atom": 0.6, "centre_eV": -5.4, "lower_mark_eV": -11.2, "upper_mark_eV": -3.0}, "In 5p": {"electrons_per_atom": 0.7, "centre_eV": -3.51, "lower_mark_eV": -4.6, "upper_mark_eV": -1.8}, "Pu 6d": {"electrons_per_atom": 1.6, "centre_eV": -3.4, "lower_mark_eV": -4.3, "upper_mark_eV": -2.1}, "Pu 5f": {"electrons_per_atom": 4.7, "centre_eV": -1.93, "lower_mark_eV": -3.3, "upper_mark_eV": -0.2}, "O 2p": {"electrons_per_atom": 4.6, "centre_eV": -2.42, "lower_mark_eV": -4.1, "upper_mark_eV": -0.9}}, "shares_within_0.3_eV_of_the_valence_band_top_percent": {"Pu 5f": 51, "O 2p": 44, "Pu 6d": 1, "the rest": 4}, "shares_within_0.3_eV_of_the_conduction_band_bottom_percent": {"Pu 5f": 77, "O 2p": 18, "Pu 6d": 1, "the rest": 3}, "shares_of_the_highest_filled_state_percent": {"Pu 5f": 48, "O 2p": 47, "Pu 6d": 1, "the rest": 4}, "shares_of_the_lowest_empty_state_percent": {"Pu 5f": 81, "O 2p": 15, "Pu 6d": 1, "the rest": 3}}, "ground_state": {"method": "r²SCAN+U", "program": "dft", "energy_above_hull_meV_per_atom": 51, "magnetic_order": "antiferromagnetic", "kind_of_order_is_decided_in_this_method": false}, "notes_on_the_results": {"notes": ["The highest energy at which K 3p holds most of the states is −11.96 eV, and the next band begins 5.95 eV above that.", "The remaining notes are on the crystal's structure and ground state.", "The crystal's relaxation began in space group Im-3m with 20 atoms in the primitive cell, and didn't keep that symmetry.", "The ground state's moments on plutonium are the spins alone, without the orbital moments that spin–orbit coupling brings. The real moments on plutonium, and their order, may be quite different, or they may vanish.", "The magnetic order is undecided, since the lowest states are too close to rank with confidence.", "The gap depends on the order: in r²SCAN+U and on the same k-points, another state, with a net moment of 1.0 μB per formula unit, has a gap that is 0.07 eV narrower.", "The electrons with a U may settle in several states, and this is the lowest that a search found in this cell.", "The ground state's band edges weren't searched for again with spin–orbit coupling, so its gap with that may be too wide."]}, "run_times": {"this_property": ["r²SCAN+U single point with density of states (40 atoms, 3×3×3 k-mesh, 7×7×7 k-mesh for the density of states, spin-polarised): 6.2 min on 16 vCPUs (Intel Xeon)."]}}